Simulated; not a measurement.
{"formula": "Ba2CaAu3Bi4", "space_group": "P-4m2", "property": "plasma frequency and Fermi velocity", "method": {"name": "r²SCAN+rVV10", "program": "The DFT code and BoltzTraP2 26.3.1", "known_error": "In our tests on 28 metals, its plasma frequencies missed the measured ones by 13% in the median and were mostly too high, most of all in the magnets Fe and FeSn, at 1.7 and 2.6 times the measured."}, "notes": ["BoltzTraP2 interpolated the bands from 84 irreducible k-points. The sums over the Fermi surface are at 300 K, without spin–orbit coupling. The plasma frequency is Drude's, unscreened. All electrons are taken to have one mean free path λ, which isn't calculated. Correlations that make electrons heavier are left out."], "structure": {"cell": {"a": 4.921, "c": 12.447}, "sites": [["Ba", "2g", 0, 0.5, 0.2637], ["Ca", "1a", 0, 0, 0], ["Au", "1b", 0.5, 0.5, 0], ["Au", "2g", 0, 0.5, 0.6288], ["Bi", "1c", 0.5, 0.5, 0.5], ["Bi", "1d", 0, 0, 0.5], ["Bi", "2g", 0, 0.5, 0.8533]], "relaxed_in": "r²SCAN+rVV10", "starting_structure": "a calculated one from the Alexandria database"}, "values": {"plasma_frequency_eV": 3.54, "rms_fermi_velocity_1e5_m_per_s": 9.99, "resistivity_times_mean_free_path_1e-16_ohm_m2": 41.3, "lowest_plasma_frequency_eV": 1.25, "highest_plasma_frequency_eV": 4.24, "resistivity_times_mean_free_path_along_best_axis_1e-16_ohm_m2": 29.1, "resistivity_times_mean_free_path_along_worst_axis_1e-16_ohm_m2": 250}, "ground_state": {"method": "r²SCAN+rVV10", "program": "dft", "energy_above_hull_meV_per_atom": 84, "magnetic_order": "none"}, "notes_on_the_results": {"notes": ["The plasma frequency is 4.24 eV in the ab plane and 1.25 along c, with a root mean square of 3.54. On their own k-mesh, these sums have 0.14 states per eV and atom at the Fermi level.", "The resistivity times λ is 29.1 × 10⁻¹⁶ Ω m² in the ab plane and 250 along c, with a harmonic mean of 41.3."]}, "run_times": {"this_property": ["r²SCAN+rVV10 single point with band energies, 3 runs (10 atoms, 144 k-points): from 11 s (bands at 40 k-points) to 46 s (bands at 320 k-points) on 16 vCPUs (AMD EPYC), summing to 74 s.", "BoltzTraP2, band interpolation and Boltzmann transport, 2 runs (10 atoms, 4 bands): 7 s (40 irreducible k-points) and 8 s (84 irreducible k-points) on 4 vCPUs (AMD EPYC).", "Together these used 21 vCPU-minutes."]}}